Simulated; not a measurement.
{"formula": "Sr2TiRuO6", "space_group": "I4/m", "property": "Bader charges", "method": {"name": "r²SCAN, with Bader's analysis of the density", "program": "our DFT code", "known_error": "In our tests on over 100 crystals, our DFT code's and VASP's mean charges of an element differed by 0.01 e in the median, and by about 0.3 e at most, in perchlorates, where our DFT code's match a calculation with all the electrons."}, "notes": ["A Bader charge is not an oxidation state: in a salt it's usually smaller, and in an alloy it also counts how the atoms share the space.", "Our own script averages the atoms' charges, and gives any maximum of the density on a bond between two like atoms of a non-metal or metalloid to those atoms.", "Electrons between the atoms, as in an electride, count as an atom's unless the density has a maximum there.", "The remaining notes are on the crystal's structure and ground state.", "Without a U, r²SCAN can turn an insulating oxide or halide with moments into a metal.", "r²SCAN can give a metal moments that are too large, or that the real one lacks, and can choose the wrong order."], "caution": "The crystal's structure or ground state is in some doubt; see the notes after the results.", "structure": {"cell": {"a": 5.53, "c": 7.845}, "sites": [["Sr", "4d", 0, 0.5, 0.25], ["Ti", "2a", 0, 0, 0], ["Ru", "2b", 0, 0, 0.5], ["O", "4e", 0, 0, 0.2487], ["O", "8h", 0.23, 0.2671, 0]], "relaxed_in": "r²SCAN", "starting_structure": "a calculated one from the Open Quantum Materials Database"}, "values": {"mean_charges_e": {"Sr": 1.63, "Ti": 2.28, "Ru": 1.89, "O": -1.24}, "mean_basin_volumes_Å3": {"Sr": 15.5, "Ti": 6.8, "Ru": 10.1, "O": 12.0}}, "ground_state": {"method": "r²SCAN", "program": "our DFT code", "energy_above_hull_meV_per_atom": 0, "magnetic_order": "ferromagnetic"}, "notes_on_the_results": {"notes": ["The remaining notes are on the crystal's structure and ground state.", "The crystal's relaxation began in space group P4_2/n with 40 atoms in the primitive cell, and ended within 0.03 Å of the higher symmetry of space group I4/m.", "The Ru ions lie on a symmetry axis and, by a rough count from the net moment, may have their d level partly filled, and no run started from a Jahn–Teller distortion that alternates from ion to ion. So r²SCAN could have missed a gap that needs such a distortion, or an order of the orbitals or charges.", "The ground state leaves out spin–orbit coupling, which is strong on Ru, and can change or remove the moments, and with them the order and any gap."]}, "run_times": {"this_property": ["Our DFT code, r²SCAN single point with Bader charges (40 atoms, 200 k-points, spin-polarised): 81 s on 16 vCPUs (AMD EPYC)."]}}